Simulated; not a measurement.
{"material": "Fm-3m YSe(100) on P2₁3 CoSi(100)", "family": "joints between two conductors", "design": {"substrate": "CoSi", "film": "YSe", "fit": 1}, "method": "One abrupt interface between two stoichiometric slabs in vacuum, at 0 K, with the film strained to the substrate. Indices are on the axes of each space group's standard setting. Each crystal was relaxed beforehand in r²SCAN+rVV10 in VASP. The learned potential PET-MAD ranked its faces and endings, and with D3 chose the arrangement, and but for magnetic metals and some other magnets set the film's thinning and inner displacements and each slab's far face, which DFT holds as they are. r²SCAN+rVV10 in our DFT code (PAW, 480 eV, dipole correction) relaxed up to 6 Å on each side of the interface, and the same atoms of each slab alone, for up to three pairs of endings. The values are those of the pair with the highest work of separation less the cost of its two cuts, which is the potential's less what the bare slabs gain in DFT.", "check_against_measurements": {"summary": "The works were compared with published values for 30 pairs. The 6 pairs of solid elements, whose values rest on estimated surface energies, were 0.27 J/m² off (root mean square), but the 24 of a metal on a carbide, nitride or boride, mostly measured as liquid drops and then raised by 28% (the median by which the solid metals' calculated surface energies exceed their liquids' measured surface tensions), were 1.3 J/m² too high on average, and their differences hardly beat predicting none (1.15 against 1.26 J/m²). The work functions of 41 faces, nearly all of elements, were 0.31 eV off, and 0.11 eV too low on average. Works between other compounds, and the distance, are unchecked. About a fifth of the library was added after this comparison: most of its magnets, ordered alloys and semimetals, every crystal of over 24 atoms, and those with Pr, Nd or a noble gas.", "properties": {"work of separation": {"bar": "missed, with an error in a change of 1.18 J/m², against a bar of 0.45 and 1.44 for predicting no change", "least_change_taken_as_resolved": "1.45 J/m²"}, "contact potential": {"bar": "missed, with an error in a change of 0.41 eV, against a bar of 0.30 and 0.82 for predicting no change", "least_change_taken_as_resolved": "0.45 eV"}}}, "warnings": ["Nothing tests how far the two crystals would react in time, or whether this interface could be grown. Other faces, endings or oxygen contents can give very different values."], "substrate": {"formula": "CoSi", "space_group": "P2_13", "lattice_lengths_A": [4.376, 4.376, 4.376], "face": "(100)", "cells_in_the_ending": 1, "outer_planes_before_relaxing": "CoSi, CoSi at 0.9 Å, CoSi at 2.2 Å", "on_the_relaxed_bare_face": "each element's outermost atom lies at a depth of 0.0 Å for Si and 0.0 Å for Co", "bare_work_function_eV": 4.6}, "film": {"formula": "YSe", "space_group": "Fm-3m", "lattice_lengths_A": [5.742, 5.742, 5.742], "face": "(100)", "cells_in_the_ending": 1, "outer_planes_before_relaxing": "YSe, YSe at 2.9 Å", "on_the_relaxed_bare_face": "each element's outermost atom lies at a depth of 0.0 Å for Se and 0.7 Å for Y", "note": "The lattice lengths are the unstrained crystal's, and the bare levels the strained film's.", "bare_work_function_eV": 3.15}, "fit": "5 cells of YSe(100) on 4 of CoSi(100), with [031] along [010], in 76.6 Å² and 146 atoms; the film is strained by −3.6% and −3.6% in the plane and +0.6% along its normal", "values": {"work_of_separation_J_per_m2": 1.98, "shortest_distance_across_A": 2.51, "contact_potential_eV": -1.45}, "standard_errors": {}, "definitions": {"work_of_separation_J_per_m2": "The energy to part the interface into two relaxed slabs, with the film still strained.", "shortest_distance_across_A": "The shortest distance between an atom of the substrate and one of the film.", "contact_potential_eV": "The film's work function less the substrate's, on the bare faces that join."}, "search": ["the learned potential PET-MAD, with D3's dispersion, relaxed 32 placings, and has a work of separation of 2.25 J/m² for this one", "CoSi ends, before relaxing and in one cell of its face, in CoSi, CoSi at 0.9 Å, CoSi at 2.2 Å", "YSe ends, before relaxing and in one cell of its face, in YSe, YSe at 2.9 Å"], "other_endings": [], "bonding": "shortest distance across 2.51 Å (Y–Co, the film's atom first); contacts within 1.17 times their covalent radii and 0.7 Å of both atoms' shortest: Y–Co 10.4 per nm² at 2.51–3.43 Å, Se–Co 1.3 per nm² at 2.83 Å, Y–Si 11.8 per nm² at 2.84–3.32 Å", "structure": {"cell_A": [[8.752, 0.0, 0.0], [0.0, 8.752, 0.0], [0.0, 0.0, 40.32]], "symbols": "Co Si Si Co Co Si Si Co Co Si Si Co Co Si Si Co Co Si Si Co Co Si Si Co Co Si Si Co Co Si Si Co Co Si Si Co Co Si Si Co Co Si Si Co Co Si Si Co Co Si Si Co Co Si Si Co Co Si Si Co Co Si Si Co Co Si Si Co Co Si Si Co Co Si Si Co Co Si Si Co Co Si Si Co Co Si Si Co Co Si Si Co Co Si Si Co Y Se Y Se Y Se Y Se Y Se Y Se Y Se Y Se Y Se Y Se Y Se Y Se Y Se Y Se Y Se Y Se Y Se Y Se Y Se Y Se Y Se Y Se Y Se Y Se Y Se", "substrate_atoms": 96, "positions_from_the_learned_potential_A": [[0.47, 1.76, 6.93], [2.67, 2.56, 6.86], [0.42, 3.94, 7.5], [2.64, 0.42, 7.74], [1.74, 2.65, 9.02], [3.97, 1.77, 9.0], [1.77, 0.41, 9.82], [3.92, 3.9, 9.9], [0.46, 1.72, 11.15], [2.6, 2.59, 11.19], [0.41, 3.97, 12.0], [2.64, 0.46, 12.05], [1.73, 2.64, 13.33], [3.97, 1.78, 13.37], [1.78, 0.4, 14.18], [3.92, 3.91, 14.22], [0.46, 1.7, 15.49], [2.61, 2.59, 15.54], [0.41, 3.96, 16.36], [2.64, 0.47, 16.35], [1.74, 2.62, 17.61], [3.93, 1.75, 17.9], [1.74, 0.41, 18.48], [3.93, 3.92, 18.49], [0.47, 6.13, 6.93], [2.67, 6.94, 6.86], [0.42, 8.32, 7.5], [2.64, 4.79, 7.74], [1.74, 7.03, 9.02], [3.97, 6.15, 9.0], [1.77, 4.78, 9.82], [3.92, 8.28, 9.9], [0.46, 6.1, 11.15], [2.6, 6.97, 11.19], [0.41, 8.34, 12.0], [2.64, 4.83, 12.05], [1.73, 7.02, 13.33], [3.97, 6.15, 13.37], [1.78, 4.78, 14.18], [3.92, 8.28, 14.23], [0.46, 6.09, 15.49], [2.61, 6.97, 15.57], [0.39, 8.33, 16.41], [2.66, 4.84, 16.37], [1.71, 6.99, 17.65], [3.93, 6.12, 17.9], [1.76, 4.72, 18.53], [3.88, 8.28, 18.46], [4.85, 1.76, 6.93], [7.05, 2.56, 6.86], [4.79, 3.94, 7.5], [7.02, 0.42, 7.74], [6.11, 2.65, 9.02], [8.34, 1.77, 9.0], [6.14, 0.41, 9.82], [8.29, 3.9, 9.9], [4.83, 1.72, 11.15], [6.97, 2.59, 11.19], [4.79, 3.97, 12.0], [7.02, 0.46, 12.05], [6.11, 2.64, 13.33], [8.34, 1.78, 13.37], [6.16, 0.4, 14.18], [8.3, 3.91, 14.23], [4.85, 1.71, 15.47], [6.99, 2.59, 15.56], [4.8, 3.96, 16.33], [7.02, 0.46, 16.39], [6.08, 2.62, 17.65], [8.36, 1.76, 17.85], [6.03, 0.43, 18.47], [8.25, 3.94, 18.48], [4.85, 6.13, 6.93], [7.05, 6.94, 6.86], [4.79, 8.32, 7.5], [7.02, 4.79, 7.74], [6.11, 7.03, 9.02], [8.34, 6.15, 9.0], [6.14, 4.78, 9.82], [8.29, 8.28, 9.9], [4.83, 6.1, 11.15], [6.97, 6.97, 11.19], [4.79, 8.34, 12.0], [7.02, 4.83, 12.05], [6.11, 7.02, 13.33], [8.34, 6.15, 13.37], [6.16, 4.78, 14.18], [8.29, 8.28, 14.24], [4.84, 6.09, 15.48], [6.98, 6.97, 15.56], [4.78, 8.33, 16.36], [7.01, 4.84, 16.36], [6.09, 6.98, 17.68], [8.31, 6.15, 17.82], [6.11, 4.76, 18.55], [8.29, 8.32, 18.62], [0.08, 5.56, 32.96], [7.95, 8.18, 33.46], [7.95, 8.19, 30.44], [0.08, 5.56, 30.22], [0.08, 5.55, 27.43], [7.96, 8.18, 27.43], [7.94, 8.18, 24.54], [0.07, 5.56, 24.47], [0.01, 5.54, 20.69], [7.9, 8.22, 21.55], [1.83, 0.3, 32.96], [0.95, 2.93, 33.46], [0.95, 2.94, 30.44], [1.83, 0.31, 30.22], [1.83, 0.3, 27.43], [0.95, 2.93, 27.43], [0.95, 2.93, 24.6], [1.82, 0.3, 24.42], [1.86, 0.25, 21.26], [0.91, 2.92, 21.76], [5.33, 7.31, 32.96], [4.45, 1.18, 33.46], [4.45, 1.19, 30.44], [5.33, 7.31, 30.22], [5.33, 7.3, 27.43], [4.45, 1.18, 27.43], [4.46, 1.18, 24.59], [5.33, 7.3, 24.48], [5.25, 7.32, 20.55], [4.54, 1.19, 21.75], [7.08, 2.05, 32.96], [6.2, 4.68, 33.46], [6.2, 4.69, 30.44], [7.08, 2.06, 30.22], [7.08, 2.05, 27.43], [6.2, 4.68, 27.43], [6.2, 4.68, 24.6], [7.08, 2.05, 24.49], [7.11, 2.21, 20.51], [6.17, 4.72, 21.76], [3.58, 3.81, 32.96], [2.7, 6.43, 33.46], [2.7, 6.44, 30.44], [3.58, 3.81, 30.22], [3.58, 3.8, 27.43], [2.7, 6.43, 27.43], [2.7, 6.42, 24.6], [3.58, 3.8, 24.47], [3.54, 3.77, 20.94], [2.68, 6.37, 21.75]], "relaxed_positions_A": [[0.47, 1.76, 6.93], [2.67, 2.56, 6.86], [0.42, 3.94, 7.5], [2.64, 0.42, 7.74], [1.74, 2.65, 9.02], [3.97, 1.77, 9.0], [1.77, 0.41, 9.82], [3.92, 3.9, 9.9], [0.46, 1.72, 11.15], [2.6, 2.59, 11.19], [0.41, 3.97, 12.0], [2.64, 0.46, 12.05], [1.73, 2.64, 13.33], [3.97, 1.78, 13.37], [1.77, 0.4, 14.18], [3.92, 3.92, 14.23], [0.47, 1.71, 15.52], [2.62, 2.59, 15.56], [0.41, 3.97, 16.38], [2.63, 0.46, 16.39], [1.73, 2.62, 17.64], [3.94, 1.74, 17.91], [1.74, 0.41, 18.52], [3.92, 3.91, 18.52], [0.47, 6.13, 6.93], [2.67, 6.94, 6.86], [0.42, 8.32, 7.5], [2.64, 4.79, 7.74], [1.74, 7.03, 9.02], [3.97, 6.15, 9.0], [1.77, 4.78, 9.82], [3.92, 8.28, 9.9], [0.46, 6.1, 11.15], [2.6, 6.97, 11.19], [0.41, 8.34, 12.0], [2.64, 4.83, 12.05], [1.73, 7.02, 13.33], [3.97, 6.15, 13.37], [1.78, 4.79, 14.19], [3.92, 8.29, 14.23], [0.46, 6.1, 15.52], [2.6, 6.97, 15.59], [0.4, 8.33, 16.43], [2.65, 4.84, 16.39], [1.7, 6.99, 17.7], [3.93, 6.1, 17.93], [1.75, 4.73, 18.55], [3.87, 8.28, 18.48], [4.85, 1.76, 6.93], [7.05, 2.56, 6.86], [4.79, 3.94, 7.5], [7.02, 0.42, 7.74], [6.11, 2.65, 9.02], [8.34, 1.77, 9.0], [6.14, 0.41, 9.82], [8.29, 3.9, 9.9], [4.83, 1.72, 11.15], [6.97, 2.59, 11.19], [4.79, 3.97, 12.0], [7.02, 0.46, 12.05], [6.11, 2.64, 13.33], [8.34, 1.78, 13.37], [6.16, 0.4, 14.19], [8.3, 3.91, 14.24], [4.84, 1.71, 15.5], [6.99, 2.59, 15.58], [4.79, 3.96, 16.35], [7.03, 0.44, 16.43], [6.09, 2.62, 17.67], [8.36, 1.75, 17.85], [6.02, 0.42, 18.48], [8.23, 3.93, 18.5], [4.85, 6.13, 6.93], [7.05, 6.94, 6.86], [4.79, 8.32, 7.5], [7.02, 4.79, 7.74], [6.11, 7.03, 9.02], [8.34, 6.15, 9.0], [6.14, 4.78, 9.82], [8.29, 8.28, 9.9], [4.83, 6.1, 11.15], [6.97, 6.97, 11.19], [4.79, 8.34, 12.0], [7.02, 4.83, 12.05], [6.11, 7.02, 13.33], [8.34, 6.15, 13.37], [6.16, 4.78, 14.18], [8.29, 8.29, 14.24], [4.84, 6.09, 15.51], [6.97, 6.97, 15.58], [4.78, 8.32, 16.37], [7.0, 4.83, 16.39], [6.08, 6.97, 17.72], [8.3, 6.15, 17.84], [6.1, 4.75, 18.57], [8.28, 8.34, 18.71], [0.07, 5.58, 33.01], [7.95, 8.2, 33.5], [7.95, 8.21, 30.49], [0.07, 5.58, 30.26], [0.07, 5.57, 27.47], [7.95, 8.2, 27.47], [7.95, 8.2, 24.5], [0.07, 5.58, 24.52], [0.01, 5.6, 20.69], [7.89, 8.25, 21.52], [1.82, 0.33, 33.01], [0.95, 2.95, 33.5], [0.95, 2.96, 30.49], [1.82, 0.33, 30.26], [1.82, 0.32, 27.47], [0.95, 2.95, 27.47], [0.94, 2.95, 24.57], [1.82, 0.32, 24.46], [1.84, 0.3, 21.35], [0.89, 2.97, 21.73], [5.33, 7.33, 33.01], [4.45, 1.2, 33.5], [4.45, 1.21, 30.49], [5.32, 7.33, 30.26], [5.32, 7.33, 27.47], [4.45, 1.2, 27.47], [4.45, 1.2, 24.57], [5.33, 7.33, 24.53], [5.24, 7.33, 20.59], [4.55, 1.21, 21.73], [7.08, 2.08, 33.01], [6.2, 4.7, 33.5], [6.2, 4.71, 30.49], [7.07, 2.08, 30.26], [7.08, 2.07, 27.47], [6.2, 4.7, 27.47], [6.2, 4.7, 24.6], [7.08, 2.07, 24.53], [7.09, 2.25, 20.51], [6.18, 4.77, 21.78], [3.58, 3.83, 33.01], [2.7, 6.45, 33.5], [2.7, 6.46, 30.49], [3.57, 3.83, 30.26], [3.57, 3.82, 27.47], [2.7, 6.45, 27.47], [2.7, 6.45, 24.58], [3.57, 3.82, 24.51], [3.56, 3.8, 21.0], [2.68, 6.41, 21.74]], "largest_force_eV_per_A": 0.028}, "run_times": ["structure search with the learned potential PET-MAD and D3 (146 atoms): 391 s on 16 vCPUs (AMD EPYC).", "r²SCAN+rVV10 relaxation of a slab in our DFT code, 3 runs (50 to 146 atoms): 49 to 260 s each on 16 vCPUs (AMD EPYC, Intel Xeon).", "r²SCAN+rVV10 single point of a slab in our DFT code, 3 runs (50 to 146 atoms): 30 to 395 s each on 16 vCPUs (AMD EPYC, Intel Xeon)."]}